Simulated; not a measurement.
{"material": "amorphous Fe₆₆Zr₁₇Ga₁₀Mo₇", "nominal_atomic_percent": {"Fe": 66.0, "Ga": 10.0, "Mo": 7.0, "Zr": 17.0}, "how_its_cells_were_made": "The learned potential PET-OMat-S 1.0 cooled 4 melts of about 100 atoms (starting temperature 1500 to 1700 K) at 12 to 14 K/ps, with its pressure corrected to DFT's, to 45% of their starting temperature, and then to 300 K in a few ps. VASP, in r²SCAN at one k-point, with collinear spin from a ferromagnetic start, then relaxed each glass's atoms and volume at 0 K. So fast a quench leaves more disorder than a real glass has, and the composition may really crystallise or unmix.", "cell": "Number 2 of 4. One cell's values scatter about the glass's.", "atoms_in_the_cell": {"Fe": 66, "Ga": 10, "Mo": 7, "Zr": 17}, "structure": {"method": "A learned potential's quench, relaxed in r²SCAN by VASP.", "cubic_cell_side_angstrom": 11.253, "positions_angstrom": {"Fe": [[8.54, 9.63, 1.92], [11.05, 9.89, 9.73], [3.89, 1.31, 9.33], [2.82, 4.69, 7.11], [10.72, 5.22, 1.73], [8.86, 2.48, 9.0], [1.3, 9.36, 2.11], [10.47, 9.3, 3.55], [6.97, 4.37, 3.8], [6.18, 0.41, 10.16], [7.9, 0.37, 7.86], [3.43, 2.27, 2.5], [5.98, 2.66, 2.22], [4.79, 8.93, 7.56], [4.39, 10.09, 9.73], [4.65, 10.35, 5.52], [8.04, 6.19, 5.32], [0.18, 1.72, 5.63], [8.48, 8.15, 3.85], [8.44, 6.93, 8.0], [3.31, 8.58, 0.2], [8.5, 10.96, 10.05], [3.77, 6.82, 7.4], [9.26, 6.08, 11.12], [10.37, 3.22, 7.17], [2.08, 4.11, 0.87], [0.7, 4.81, 8.18], [6.36, 2.28, 8.71], [8.99, 1.5, 5.86], [8.64, 5.84, 2.77], [10.59, 6.46, 4.15], [7.53, 7.57, 1.44], [5.24, 2.79, 4.52], [2.97, 3.62, 4.91], [10.65, 9.94, 0.96], [5.41, 11.23, 7.77], [9.71, 4.87, 8.91], [0.05, 2.94, 1.62], [0.84, 4.32, 5.73], [1.29, 2.28, 3.73], [9.3, 9.41, 7.99], [9.81, 10.47, 5.64], [0.39, 5.43, 10.65], [10.14, 7.62, 1.75], [2.87, 6.19, 4.87], [6.4, 6.76, 3.56], [9.95, 7.97, 5.98], [2.69, 3.59, 9.45], [7.54, 2.39, 10.96], [6.86, 9.48, 8.89], [7.87, 10.79, 4.22], [1.68, 0.63, 9.38], [1.74, 2.41, 7.44], [2.39, 6.1, 9.39], [10.05, 5.58, 6.56], [2.16, 1.91, 0.06], [3.44, 1.27, 5.19], [6.25, 6.66, 7.28], [1.68, 10.34, 11.19], [0.46, 7.94, 11.02], [7.56, 2.02, 3.94], [8.62, 3.03, 1.97], [2.83, 8.79, 6.05], [6.28, 9.44, 0.24], [6.33, 9.33, 2.97], [9.5, 3.81, 11.16]], "Ga": [[5.23, 0.42, 3.47], [1.34, 0.58, 1.93], [1.29, 4.71, 3.33], [1.21, 8.01, 4.27], [7.38, 4.76, 9.49], [4.94, 7.71, 5.32], [0.48, 9.46, 7.02], [3.9, 5.53, 11.2], [5.09, 7.41, 1.48], [6.46, 1.07, 5.92]], "Mo": [[0.24, 2.97, 9.73], [5.1, 5.06, 5.71], [4.95, 4.69, 8.52], [1.22, 6.83, 6.71], [2.87, 11.06, 7.35], [4.42, 2.63, 7.06], [10.9, 7.29, 8.61]], "Zr": [[6.82, 5.07, 0.98], [5.47, 7.36, 9.81], [8.81, 8.44, 10.54], [4.8, 2.92, 11.18], [4.06, 11.24, 0.87], [10.03, 0.81, 3.2], [7.27, 0.5, 1.48], [3.65, 9.0, 3.24], [1.85, 6.79, 1.62], [9.81, 3.79, 4.33], [10.34, 1.11, 11.23], [7.54, 3.83, 6.73], [7.27, 9.07, 6.2], [2.3, 8.69, 8.95], [1.44, 10.86, 4.63], [4.26, 4.88, 2.79], [10.69, 0.63, 7.99]]}}, "density": {"method": "The volume that VASP's r²SCAN gave after the learned potential's quench.", "known_error": "Against 31 measured amorphous metals it was 3% high on average, and its root-mean-square error in a change was 9%.", "g_per_cm3": 7.7}}